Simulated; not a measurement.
{"formula": "LiBaH3", "space_group": "Pm-3m", "property": "relaxed structure and formation energy", "method": {"name": "r²SCAN", "program": "dft", "known_error": "On compounds other than oxides and halides in our tests, it missed measured formation enthalpies by 0.06 eV per atom and volumes by 1.6% on average. Its competing phases and elements may have used any of our builds. Put on one zero, their energies agreed within 0.13 meV per atom in nine of ten, but about one magnetic run in fifty ended in another state."}, "notes": ["A learned potential took the relaxation's first steps, and DFT finished it. No distortion of lower symmetry was looked for, except any that an order of spins or orbitals brings, so the crystal may be unstable against one.", "The hull is built from a list of measured and predicted phases of these elements, in the same method. Most of those were relaxed by a learned potential and then loosely by DFT, which in a few left the potential's cell as it was.", "The formation energy leaves out zero-point energy, which matters with so much hydrogen.", "The formation energy is relative to bcc Li, bcc Ba and H₂ molecules.", "The relaxed crystal is itself among the listed phases, one from the Materials Project.", "The gap in r²SCAN is typically 20 to 30% too narrow, by our tests."], "caution": "Some of these results are doubtful; see the notes after them.", "values": {"formation_energy_eV_per_atom": -0.627, "energy_above_hull_meV_per_atom": 0, "cohesive_energy_eV_per_atom": 2.75, "band_gap_eV": 2.89, "gap_is_direct": false, "least_direct_gap_eV": 3.17, "density_g_per_cm3": 3.82, "volume_Å3_per_atom": 12.79, "magnetic_order": "none", "dimensions_of_bonding": 3, "is_polar": false, "nearest_neighbours_Å": {"Li–H": 2.0, "Ba–H": 2.83}, "neighbours": {"Li": "6 H at 2.00 Å [LiH₆ octahedron]", "Ba": "12 H at 2.83 Å [BaH₁₂ cuboctahedron]", "H": "2 Li at 2.00 Å (180° apart) and 4 Ba at 2.83 Å"}, "shortest_distances_of_other_pairs_Å": {"Li–Ba": 3.46, "Li–Li": 4.0, "Ba–Ba": 4.0}, "lowest_mixture_of_other_formulas": [{"formula": "BaH2", "space_group": "Pnma", "share_of_atoms": 0.6, "formation_energy_eV_per_atom": -0.637, "structure_is_from": "the Materials Project"}, {"formula": "LiH", "space_group": "Fm-3m", "share_of_atoms": 0.4, "formation_energy_eV_per_atom": -0.468, "structure_is_from": "the Materials Project"}], "energy_above_that_mixture_meV_per_atom": -58}, "measured": ["Measured: density 3.756 g/cm³ (perovskite, X-ray powder diffraction)."], "structure": {"cell": {"a": 3.999}, "sites": [["Li", "1a", 0, 0, 0], ["Ba", "1b", 0.5, 0.5, 0.5], ["H", "3d", 0.5, 0, 0]], "relaxed_in": "r²SCAN", "before_relaxation": {"source": "a calculated one from the Materials Project", "space_group": "Pm-3m", "cell": {"a": 4.011}, "sites": [["Li", "1a", 0, 0, 0], ["Ba", "1b", 0.5, 0.5, 0.5], ["H", "3d", 0.5, 0, 0]]}}, "notes_on_the_results": {"notes": ["Through its 6 H, Li shares faces with 8 Ba, and corners with 6 Li (Li–H–Li 180°). Through its 12 H, Ba shares faces with 8 Li and 6 Ba, and corners with 12 Ba.", "Learned potentials relaxed some other structures of this formula and put them higher, and DFT didn't calculate them, so one may still be lower.", "No moments survive from a start with parallel spins.", "The band gap is indirect, from X to M. The least direct gap lies at X."]}, "run_times": {"relaxation_and_ground_state": ["r²SCAN single point, 2 runs (5 atoms): 5 s (686 k-points) and 6 s (128 k-points, spin-polarised) on 4 vCPUs (AMD EPYC).", "r²SCAN relaxation (5 atoms, 128 k-points, 4 steps): 8 s on 4 vCPUs (AMD EPYC).", "r²SCAN single point with band energies, 2 runs (5 atoms, 128 k-points): 5 s (bands at 8 k-points) and 7 s (bands at 46 k-points) on 4 vCPUs (AMD EPYC).", "Together these used 2.1 vCPU-minutes."]}}